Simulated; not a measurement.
{"series": "Gases in amorphous GeSe", "what_changes": "the gas", "about": "These values are gathered from the members' own records, and the series may have further members that aren't given here. A pair of members is compared in the methods that have both. The methods disagree on it if two put it in opposite orders, each by more than any stated margin, and it's otherwise too close to tell if one is within that margin. Signs are counted likewise. A percentage is null where the mean size is within the margin. Agreement between methods doesn't show that they're right.", "quantities": [{"quantity": "the energy of solution at the lowest site, above the free gas, in eV", "methods_and_checks": ["Plane-wave PAW DFT in VASP 6.6.1, at Γ, as medians over up to five periodic amorphous cells of about 100 to 150 atoms, each with one whole, neutral molecule or atom of the gas. The cells were quenched by a learned potential, or built by bond switching with an assumed chemistry, and then relaxed by DFT. A learned potential proposed the sites and paths, with N₂ standing in for O₂ and NO, and r²SCAN+rVV10 converged those that decide. The other methods are single points at its structures, and r²SCAN alone lacks long-range dispersion. There is no zero-point or thermal term. Only the whole gas is followed. One that reacts with a film may be held more tightly, or pass through in another form, which these values leave out. r²SCAN+rVV10's medians, with zero-point energy, were compared with measurements by marks that were set beforehand. For He, Ne, H₂, O₂, Ar and N₂ in plain, melt-quenched amorphous SiO₂ they're 0.07 eV from silica glass's heats of solution on average, and five bind too strongly. That passes the mark of 0.1 eV, but is 64% of their mean size, so it shows little more than that they're small. SiO₂ of ordinary density that was built by bond switching does the same. No other member was checked."], "members": [{"member": "He", "note": "In 5 of 5 cells, r²SCAN+rVV10 gives -0.03, 0.07, -0.02, 0.19 and 0.06.", "r²SCAN+rVV10": 0.06, "rev-vdW-DF2": 0.07, "PBE0-D3(BJ)": 0.05, "r²SCAN": 0.11}, {"member": "Ar", "note": "In 5 of 5 cells, r²SCAN+rVV10 gives -0.25, 0.30, -0.19, 0.44 and 0.17.", "r²SCAN+rVV10": 0.17, "rev-vdW-DF2": 0.21, "PBE0-D3(BJ)": 0.19, "r²SCAN": 0.41}, {"member": "H₂", "note": "In 5 of 5 cells, r²SCAN+rVV10 gives -0.13, 0.02, -0.10, 0.14 and -0.01.", "r²SCAN+rVV10": -0.01, "rev-vdW-DF2": -0.01, "PBE0-D3(BJ)": -0.07, "r²SCAN": 0.09}, {"member": "H₂O", "note": "In 5 of 5 cells, r²SCAN+rVV10 gives -0.67, -0.49, -0.54, -0.49 and -0.54.", "rev-vdW-DF2": -0.46, "PBE0-D3(BJ)": -0.49, "r²SCAN": -0.33}, {"member": "N₂", "note": "In 5 of 5 cells, r²SCAN+rVV10 gives -0.26, 0.29, -0.20, 0.40 and 0.22.", "r²SCAN+rVV10": 0.22, "rev-vdW-DF2": 0.24, "PBE0-D3(BJ)": 0.18, "r²SCAN": 0.5}]}, {"quantity": "the barrier to permeation, which is the highest energy on the lowest endless path minus the free gas's, in eV", "methods_and_checks": ["Plane-wave PAW DFT in VASP 6.6.1, at Γ, as medians over up to five periodic amorphous cells of about 100 to 150 atoms, each with one whole, neutral molecule or atom of the gas. The cells were quenched by a learned potential, or built by bond switching with an assumed chemistry, and then relaxed by DFT. A learned potential proposed the sites and paths, with N₂ standing in for O₂ and NO, and r²SCAN+rVV10 converged those that decide. The other methods are single points at its structures, and r²SCAN alone lacks long-range dispersion. There is no zero-point or thermal term. Only the whole gas is followed. One that reacts with a film may be held more tightly, or pass through in another form, which these values leave out. r²SCAN+rVV10's medians, with zero-point energy, were compared with measurements by marks that were set beforehand. Plain, melt-quenched amorphous SiO₂ passes, against silica glass. For He, Ne, H₂, O₂, Ar and N₂ the barriers to diffusion are off by 0.11 eV (14%) on average, and the permeabilities, at 200 to 1,000 °C, by a factor of 5. With Kr too, the permeabilities' activation energies are off by 0.16 eV (19%). Ar's barriers are too high, and O₂'s and N₂'s too low. SiO₂ of ordinary density that was built by bond switching is too open: its permeabilities are about 30 times too high, and their activation energies just miss their mark of 25%. A looser set of four barriers to diffusion, whose real films may differ from these cells, is off by 44%, and misses its mark of 35%. He's in amorphous ZrSiO₄ is within 1%, and water's is too low by under 10% in SiO₂ and by about a quarter in porous SiCOH, but H₂'s in hydrogenated carbon is six times too high. Against membranes that probably have pores or defects, with no mark, the activation energies of He and H₂ in SiC:H are six to eight times too high, and in the most methylated SiCOH, He's is about 20% too high and CO₂'s a third of the measured one. So a deposited film may pass a gas far more easily than these cells do. No other member was checked."], "members": [{"member": "He", "note": "In 5 of 5 cells, r²SCAN+rVV10 gives 0.30, 0.74, 0.58, 0.70 and 0.64.", "rev-vdW-DF2": 0.68, "PBE0-D3(BJ)": 0.62, "r²SCAN": 0.69}, {"member": "Ar", "r²SCAN+rVV10": 1.53, "rev-vdW-DF2": 1.42, "PBE0-D3(BJ)": 1.5, "r²SCAN": 1.77}, {"member": "H₂", "note": "In 5 of 5 cells, r²SCAN+rVV10 gives 0.30, 0.83, 0.66, 0.73 and 0.74. Doubts: a lower path may have been missed.", "PBE0-D3(BJ)": 0.65}, {"member": "H₂O", "note": "In 5 of 5 cells, r²SCAN+rVV10 gives 0.03, 0.61, 0.54, 0.92 and 0.79. Doubts: a lower path may have been missed; a relaxation failed; a cell's highest top wasn't reached.", "rev-vdW-DF2": 0.78, "PBE0-D3(BJ)": 0.71}, {"member": "N₂", "note": "In 5 of 5 cells, r²SCAN+rVV10 gives 0.92, 1.79, 1.47, 1.86 and 1.34. Doubts: a lower path may have been missed; a cell's value is only a lower bound.", "r²SCAN+rVV10": 1.47, "rev-vdW-DF2": 1.38, "PBE0-D3(BJ)": 1.42, "r²SCAN": 1.73}]}, {"quantity": "the barrier to diffusion, which is the highest energy on the lowest endless path minus the lowest site's, in eV", "methods_and_checks": ["Plane-wave PAW DFT in VASP 6.6.1, at Γ, as medians over up to five periodic amorphous cells of about 100 to 150 atoms, each with one whole, neutral molecule or atom of the gas. The cells were quenched by a learned potential, or built by bond switching with an assumed chemistry, and then relaxed by DFT. A learned potential proposed the sites and paths, with N₂ standing in for O₂ and NO, and r²SCAN+rVV10 converged those that decide. The other methods are single points at its structures, and r²SCAN alone lacks long-range dispersion. There is no zero-point or thermal term. Only the whole gas is followed. One that reacts with a film may be held more tightly, or pass through in another form, which these values leave out. r²SCAN+rVV10's medians, with zero-point energy, were compared with measurements by marks that were set beforehand. Plain, melt-quenched amorphous SiO₂ passes, against silica glass. For He, Ne, H₂, O₂, Ar and N₂ the barriers to diffusion are off by 0.11 eV (14%) on average, and the permeabilities, at 200 to 1,000 °C, by a factor of 5. With Kr too, the permeabilities' activation energies are off by 0.16 eV (19%). Ar's barriers are too high, and O₂'s and N₂'s too low. SiO₂ of ordinary density that was built by bond switching is too open: its permeabilities are about 30 times too high, and their activation energies just miss their mark of 25%. A looser set of four barriers to diffusion, whose real films may differ from these cells, is off by 44%, and misses its mark of 35%. He's in amorphous ZrSiO₄ is within 1%, and water's is too low by under 10% in SiO₂ and by about a quarter in porous SiCOH, but H₂'s in hydrogenated carbon is six times too high. Against membranes that probably have pores or defects, with no mark, the activation energies of He and H₂ in SiC:H are six to eight times too high, and in the most methylated SiCOH, He's is about 20% too high and CO₂'s a third of the measured one. So a deposited film may pass a gas far more easily than these cells do. No other member was checked."], "members": [{"member": "He", "note": "In 5 of 5 cells, r²SCAN+rVV10 gives 0.32, 0.67, 0.59, 0.51 and 0.58.", "rev-vdW-DF2": 0.62, "PBE0-D3(BJ)": 0.57}, {"member": "Ar", "r²SCAN+rVV10": 1.5, "rev-vdW-DF2": 1.28, "PBE0-D3(BJ)": 1.48, "r²SCAN": 1.52}, {"member": "H₂", "note": "In 5 of 5 cells, r²SCAN+rVV10 gives 0.43, 0.81, 0.76, 0.59 and 0.75. Doubts: a lower path may have been missed.", "rev-vdW-DF2": 0.77, "PBE0-D3(BJ)": 0.69}, {"member": "H₂O", "note": "Doubts: a lower path may have been missed; a relaxation failed; a cell's highest top wasn't reached.", "rev-vdW-DF2": 1.13, "PBE0-D3(BJ)": 1.2, "r²SCAN": 1.09}, {"member": "N₂", "note": "Doubts: a lower path may have been missed; a cell's value is only a lower bound.", "r²SCAN+rVV10": 1.45, "rev-vdW-DF2": 1.37, "PBE0-D3(BJ)": 1.61, "r²SCAN": 1.44}]}]}